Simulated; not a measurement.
{"formula": "V8Ga4CN3", "space_group": "P-3m1", "property": "Bader charges", "method": {"name": "r²SCAN, with Bader's analysis of the density", "program": "our DFT code", "known_error": "In our tests on over 100 crystals, our DFT code's and VASP's mean charges of an element differed by 0.01 e in the median, and by about 0.3 e at most, in perchlorates, where our DFT code's match a calculation with all the electrons."}, "notes": ["A Bader charge is not an oxidation state: in a salt it's usually smaller, and in an alloy it also counts how the atoms share the space.", "Our own script averages the atoms' charges, and gives any maximum of the density on a bond between two like atoms of a non-metal or metalloid to those atoms.", "Electrons between the atoms, as in an electride, count as an atom's unless the density has a maximum there."], "caution": "The crystal's structure or ground state is in some doubt; see the notes after the results.", "values": {"mean_charges_e": {"V": 1.19, "Ga": -0.65, "C": -1.78, "N": -1.73}, "mean_basin_volumes_Å3": {"V": 9.6, "Ga": 17.5, "C": 10.3, "N": 9.7}}, "structure": {"cell": {"a": 2.891, "c": 25.72}, "sites": [["V", "2d", "1/3", "2/3", 0.0432], ["V", "2d", "1/3", "2/3", 0.2064], ["V", "2d", "1/3", "2/3", 0.5437], ["V", "2d", "1/3", "2/3", 0.708], ["Ga", "2d", "1/3", "2/3", 0.3741], ["Ga", "2d", "1/3", "2/3", 0.8751], ["C", "1a", 0, 0, 0], ["N", "1b", 0, 0, 0.5], ["N", "2c", 0, 0, 0.249]], "relaxed_in": "r²SCAN", "starting_structure": "a calculated one, made by putting other elements into a structure from the Materials Project or the Crystallography Open Database and relaxing it with the learned potential PET-OMat"}, "ground_state": {"method": "r²SCAN", "program": "our DFT code", "energy_above_hull_meV_per_atom": 8, "magnetic_order": "antiferromagnetic"}, "notes_on_the_results": {"notes": ["The remaining notes are on the crystal's structure and ground state.", "DFT often gives a metal weak moments that the real one lacks, so this one's may not be real.", "In its magnetic order, a distortion shifts atoms by up to 0.01 Å, which is averaged out in the structure that is given."]}, "run_times": {"this_property": ["Our DFT code, r²SCAN single point with Bader charges (32 atoms, 300 k-points, spin-polarised): 3.9 min on 16 vCPUs (AMD EPYC)."]}}